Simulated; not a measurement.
{"formula": "Ca2Nb2O7", "space_group": "P2_1", "property": "Bader charges", "method": {"name": "r²SCAN, with Bader's analysis of the density", "program": "our DFT code", "known_error": "In our tests on over 100 crystals, our DFT code's and VASP's mean charges of an element differed by 0.01 e in the median, and by about 0.3 e at most, in perchlorates, where our DFT code's match a calculation with all the electrons."}, "notes": ["Sites are numbered by element in the order of the structure's list, and are given only where an element's atoms differ by 0.05 e or more.", "A Bader charge is not an oxidation state: in a salt it's usually smaller, and in an alloy it also counts how the atoms share the space.", "Our own script averages the atoms' charges, and gives any maximum of the density on a bond between two like atoms of a non-metal or metalloid to those atoms.", "The remaining notes are on the crystal's structure and ground state.", "In a wide-gap oxide of Ti, V, Nb, Ta, Mo or W, the gap in r²SCAN is typically 0 to 15% below the measured edge of absorption, by our tests."], "values": {"mean_charges_e": {"Ca": 1.63, "Nb": 2.84, "O": -1.28}, "charges_of_unlike_sites_e": {"Ca1": 1.63, "Ca2": 1.61, "Ca3": 1.6, "Ca4": 1.66, "O1": -1.32, "O2": -1.33, "O3": -1.25, "O4": -1.22, "O5": -1.24, "O6": -1.28, "O7": -1.28, "O8": -1.31, "O9": -1.31, "O10": -1.18, "O11": -1.28, "O12": -1.31, "O13": -1.33, "O14": -1.22}, "mean_basin_volumes_Å3": {"Ca": 11.7, "Nb": 9.2, "O": 14.0}}, "structure": {"cell": {"a": 7.677, "b": 5.484, "c": 13.432, "beta": 98.31}, "sites": [["Ca", "2a", 0.1398, 0, 0.0661], ["Ca", "2a", 0.2299, 0.4196, 0.4143], ["Ca", "2a", 0.2829, 0.9035, 0.6233], ["Ca", "2a", 0.3582, 0.4278, 0.8982], ["Nb", "2a", 0.0323, 0.4177, 0.616], ["Nb", "2a", 0.0784, 0.9368, 0.823], ["Nb", "2a", 0.4119, 0.4411, 0.1742], ["Nb", "2a", 0.474, 0.9172, 0.382], ["O", "2a", 0.0163, 0.0981, 0.6807], ["O", "2a", 0.05, 0.6867, 0.52], ["O", "2a", 0.0731, 0.206, 0.9047], ["O", "2a", 0.1171, 0.6111, 0.7244], ["O", "2a", 0.1358, 0.716, 0.9269], ["O", "2a", 0.1729, 0.3327, 0.1942], ["O", "2a", 0.2225, 0.9837, 0.3899], ["O", "2a", 0.2716, 0.3152, 0.5873], ["O", "2a", 0.3269, 0.0068, 0.8022], ["O", "2a", 0.3664, 0.7328, 0.1148], ["O", "2a", 0.4128, 0.2373, 0.0618], ["O", "2a", 0.4276, 0.5948, 0.3215], ["O", "2a", 0.4608, 0.685, 0.5213], ["O", "2a", 0.4963, 0.6081, 0.7274]], "relaxed_in": "r²SCAN", "starting_structure": "a calculated one from the Materials Project"}, "ground_state": {"method": "r²SCAN", "program": "our DFT code", "energy_above_hull_meV_per_atom": 0, "magnetic_order": "none"}, "run_times": {"this_property": ["Our DFT code, r²SCAN single point with Bader charges (44 atoms, 80 k-points): 36 s on 16 vCPUs (AMD EPYC)."]}}